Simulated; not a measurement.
{"formula": "Na2MnCrSe4", "space_group": "P2/m", "property": "magnetic ground state among collinear orders", "method": {"name": "r²SCAN", "program": "dft", "known_error": "On metals of V to Ni other than oxides and halides in our tests, it told rightly whether a magnet has a net moment or is an antiferromagnet in 82 of 96, made strong magnets' net moments 14% too large on average, and gave moments to 13 of 22 that have no magnetic order. Its competing phases and elements may have used any of our builds. Put on one zero, their energies agreed within 0.13 meV per atom in nine of ten, but about one magnetic run in fifty ended in another state."}, "notes": ["The moments are spins alone, and a site's is that within a sphere whose radius is about 0.4 of its atom's shortest bond.", "A label such as Se1 counts that element's sites, in the structure's order.", "The polarisation is averaged over about 0.1 eV.", "Without a U, r²SCAN can turn an insulating sulfide or selenide with moments into a metal, as r²SCAN did GaV₄S₈ in our tests, though most such metals had no gap in HSE06 either.", "r²SCAN can give a metal moments that are too large, or that the real one lacks, and can choose the wrong order."], "caution": "Some of these results are doubtful; see the notes after them.", "structure": {"cell": {"a": 6.537, "b": 3.779, "c": 7.158, "beta": 107.68}, "sites": [["Na", "1a", 0, 0, 0], ["Na", "1e", 0.5, 0.5, 0], ["Mn", "1f", 0, 0.5, 0.5], ["Cr", "1g", 0.5, 0, 0.5], ["Se", "2m", 0.2414, 0, 0.7063], ["Se", "2n", 0.2704, 0.5, 0.2972]], "relaxed_in": "r²SCAN", "starting_structure": "a calculated one from the Alexandria database"}, "values": {"magnetic_order": "ferromagnetic", "kind_of_order_is_decided_in_this_method": true, "net_moment_μB_per_formula_unit": 7.0, "magnetisation_T": 0.48, "site_moments_μB": {"Mn": 4.01, "Cr": 2.95, "Se1": -0.09, "Se2": -0.1}, "spin_polarisation_at_fermi_level_percent": 100, "whole_band_gap_of_the_insulating_spin_eV": 1.79, "list_of_orders": [{"order": "parallel spins", "energy_meV_per_magnetic_atom": 0}, {"order": "spins opposed in none of the Cr–Mn pairs at 3.78 Å, none of the Cr–Cr pairs at 3.78 Å and all of the Mn–Mn pairs at 7.16 Å", "energy_meV_per_magnetic_atom": 8.5}, {"order": "spins opposed in half of the Cr–Mn pairs at 3.78 Å, none of the Cr–Cr pairs at 3.78 Å and all of the Mn–Mn pairs at 7.16 Å", "energy_meV_per_magnetic_atom": 19.1}, {"order": "Cr opposed to Mn (spins opposed in all of the Cr–Mn pairs at 3.78 Å, none of the Cr–Cr pairs at 3.78 Å and none of the Mn–Mn pairs at 7.16 Å)", "energy_meV_per_magnetic_atom": 28}]}, "ground_state": {"method": "r²SCAN", "program": "dft", "energy_above_hull_meV_per_atom": 3}, "notes_on_the_results": {"notes": ["By their coarse meshes of k-points, the list's energies can be several meV off.", "This is the lowest state found from 13 collinear starts. The list's distances and energies, per Mn or Cr atom, are from rougher runs with fewer k-points, on the structure relaxed from parallel spins. With the full k-points, and relaxed only where that promised a gain, the best other state lies 6.5 meV per Mn or Cr atom higher. The list leaves out further states, from +23 up.", "It is a half-metal, with its gap in the minority spin."]}}